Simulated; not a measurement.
{"series": "A free film of a compound in the phase tetragonal (P4₂/nmc) with (101) faces, 5 layers of cations thick, at -1.5% biaxial strain, bare", "what_changes": "the compound", "about": "These values are gathered from the members' own records, and the series may have further members that aren't given here. A pair of members is compared in the methods that have both. The methods disagree on it if two put it in opposite orders, each by more than any stated margin, and it's otherwise too close to tell if one is within that margin. Signs are counted likewise. A percentage is null where the mean size is within the margin. Agreement between methods doesn't show that they're right.", "quantities": [{"quantity": "the mean surface energy of its two faces, in J/m²", "methods_and_checks": ["Single points, in VASP unless another code is named, on r²SCAN+rVV10 structures that the learned potential PET-MAD searched, at 0 K with static nuclei. One-shot HSE06 is HSE06's energy and levels on r²SCAN+rVV10's orbitals, without self-consistency. r²SCAN+rVV10's bare surface energies, as means over Wulff shapes, against 17 measured on oxides, nearly all by calorimetry on powders: 28% off on average (our mark is 25%), and 7 are too large in size; the changes between them are 79% off (mark 50%), and 37 of 49 go the right way. This missed our marks. The measurements disagree too: monoclinic ZrO2 has 3.45 J/m² by its heat of solution (Radha et al., 2009), and 1.93 by that of adsorbing water (Drazin and Castro, 2015). r²SCAN+rVV10's shifts of the outer atoms, against 18 from diffraction on TiO2, Al2O3, MgO and ZnO: 64% off on average (our mark is 40%), and 12 are too large in size; 16 of 18 have the right sign. This missed our marks. A search with twice the effort, from another seed, found a lower form, by over 0.02 J/m², in 0 of 40 bare films that keep their phase. The largest gain was 0.00 J/m², or 0% of their mean surface energy. The records give the forms so found, but a film with no such start may have missed as much."], "members": [{"member": "HfO2", "r²SCAN+rVV10": 1.439, "r²SCAN": 1.208, "PBEsol": 1.127, "LDA": 1.333, "one-shot HSE06": 1.092}, {"member": "ZrO2", "r²SCAN+rVV10": 1.358, "r²SCAN": 1.141, "PBEsol": 1.085, "LDA": 1.283, "one-shot HSE06": 1.051}, {"member": "Hf0.5Zr0.5O2", "r²SCAN+rVV10": 1.4, "r²SCAN": 1.179, "PBEsol": 1.108, "LDA": 1.303, "one-shot HSE06": 1.076}], "agreement": {"margin": 0.02, "all methods": {"on_each_member's_sign": {"agree": 3, "disagree": 0}, "on_each_pair's_order": {"agree": 1, "disagree": 0, "too_close_to_tell": 2}}, "r²SCAN against r²SCAN+rVV10": {"on_each_member's_sign": {"agree": 3, "disagree": 0}, "on_each_pair's_order": {"agree": 3, "disagree": 0}, "mean_difference": -0.223, "mean_absolute_difference_as_percent_of_the_mean_size": 15.9, "mean_absolute_difference_in_changes_between_members_as_percent_of_their_mean_size": 17.3}, "PBEsol against r²SCAN+rVV10": {"on_each_member's_sign": {"agree": 3, "disagree": 0}, "on_each_pair's_order": {"agree": 2, "disagree": 0, "too_close_to_tell": 1}, "mean_difference": -0.292, "mean_absolute_difference_as_percent_of_the_mean_size": 20.9, "mean_absolute_difference_in_changes_between_members_as_percent_of_their_mean_size": 48.1}, "LDA against r²SCAN+rVV10": {"on_each_member's_sign": {"agree": 3, "disagree": 0}, "on_each_pair's_order": {"agree": 2, "disagree": 0, "too_close_to_tell": 1}, "mean_difference": -0.0927, "mean_absolute_difference_as_percent_of_the_mean_size": 6.6, "mean_absolute_difference_in_changes_between_members_as_percent_of_their_mean_size": 38.3}, "one-shot HSE06 against r²SCAN+rVV10": {"on_each_member's_sign": {"agree": 3, "disagree": 0}, "on_each_pair's_order": {"agree": 2, "disagree": 0, "too_close_to_tell": 1}, "mean_difference": -0.326, "mean_absolute_difference_as_percent_of_the_mean_size": 23.3, "mean_absolute_difference_in_changes_between_members_as_percent_of_their_mean_size": 49.4}}}, {"quantity": "the film's energy over the compound's usual crystal, in meV per cation", "methods_and_checks": ["Single points, in VASP unless another code is named, on r²SCAN+rVV10 structures that the learned potential PET-MAD searched, at 0 K with static nuclei. One-shot HSE06 is HSE06's energy and levels on r²SCAN+rVV10's orbitals, without self-consistency. r²SCAN+rVV10's bare surface energies, as means over Wulff shapes, against 17 measured on oxides, nearly all by calorimetry on powders: 28% off on average (our mark is 25%), and 7 are too large in size; the changes between them are 79% off (mark 50%), and 37 of 49 go the right way. This missed our marks. The measurements disagree too: monoclinic ZrO2 has 3.45 J/m² by its heat of solution (Radha et al., 2009), and 1.93 by that of adsorbing water (Drazin and Castro, 2015). r²SCAN+rVV10's shifts of the outer atoms, against 18 from diffraction on TiO2, Al2O3, MgO and ZnO: 64% off on average (our mark is 40%), and 12 are too large in size; 16 of 18 have the right sign. This missed our marks. A search with twice the effort, from another seed, found a lower form, by over 0.02 J/m², in 0 of 40 bare films that keep their phase. The largest gain was 0.00 J/m², or 0% of their mean surface energy. The records give the forms so found, but a film with no such start may have missed as much."], "members": [{"member": "HfO2", "r²SCAN+rVV10": 526.4, "r²SCAN": 484.7, "PBEsol": 447.9, "LDA": 477.8, "one-shot HSE06": 458.8}, {"member": "ZrO2", "r²SCAN+rVV10": 444.6, "r²SCAN": 405.7, "PBEsol": 382.7, "LDA": 405.9, "one-shot HSE06": 392.4}, {"member": "Hf0.5Zr0.5O2", "r²SCAN+rVV10": 485.7, "r²SCAN": 445.2, "PBEsol": 415.4, "LDA": 442.2, "one-shot HSE06": 425.5}], "agreement": {"margin": 3.0, "all methods": {"on_each_member's_sign": {"agree": 3, "disagree": 0}, "on_each_pair's_order": {"agree": 3, "disagree": 0}}, "r²SCAN against r²SCAN+rVV10": {"on_each_member's_sign": {"agree": 3, "disagree": 0}, "on_each_pair's_order": {"agree": 3, "disagree": 0}, "mean_difference": -40.4, "mean_absolute_difference_as_percent_of_the_mean_size": 8.3, "mean_absolute_difference_in_changes_between_members_as_percent_of_their_mean_size": 3.4}, "PBEsol against r²SCAN+rVV10": {"on_each_member's_sign": {"agree": 3, "disagree": 0}, "on_each_pair's_order": {"agree": 3, "disagree": 0}, "mean_difference": -70.2, "mean_absolute_difference_as_percent_of_the_mean_size": 14.5, "mean_absolute_difference_in_changes_between_members_as_percent_of_their_mean_size": 20.3}, "LDA against r²SCAN+rVV10": {"on_each_member's_sign": {"agree": 3, "disagree": 0}, "on_each_pair's_order": {"agree": 3, "disagree": 0}, "mean_difference": -43.6, "mean_absolute_difference_as_percent_of_the_mean_size": 9.0, "mean_absolute_difference_in_changes_between_members_as_percent_of_their_mean_size": 12.1}, "one-shot HSE06 against r²SCAN+rVV10": {"on_each_member's_sign": {"agree": 3, "disagree": 0}, "on_each_pair's_order": {"agree": 3, "disagree": 0}, "mean_difference": -60.0, "mean_absolute_difference_as_percent_of_the_mean_size": 12.4, "mean_absolute_difference_in_changes_between_members_as_percent_of_their_mean_size": 18.8}}}, {"quantity": "the film's gap, in eV", "methods_and_checks": ["Single points, in VASP unless another code is named, on r²SCAN+rVV10 structures that the learned potential PET-MAD searched, at 0 K with static nuclei. One-shot HSE06 is HSE06's energy and levels on r²SCAN+rVV10's orbitals, without self-consistency. The crystals' ionisation energies in HSE06, one-shot or self-consistent, against 9 from photoemission on oxides and GaN: 7% off on average (our mark is 10%), and 3 are too large in size; the changes between them are 71% off (mark 50%), and 24 of 27 go the right way. This missed our marks. A search with twice the effort, from another seed, found a lower form, by over 0.02 J/m², in 0 of 40 bare films that keep their phase. The largest gain was 0.00 J/m², or 0% of their mean surface energy. The records give the forms so found, but a film with no such start may have missed as much. One-shot gaps are wider than self-consistent ones by 10% in TiO2, 32% in CeO2, and within 5% of them in our other compounds that had both."], "members": [{"member": "HfO2", "r²SCAN+rVV10": 4.8, "one-shot HSE06": 6.01}, {"member": "ZrO2", "r²SCAN+rVV10": 4.28, "one-shot HSE06": 5.5}, {"member": "Hf0.5Zr0.5O2", "r²SCAN+rVV10": 4.43, "one-shot HSE06": 5.68}], "agreement": {"margin": 0.05, "one-shot HSE06 against r²SCAN+rVV10": {"on_each_member's_sign": {"agree": 3, "disagree": 0}, "on_each_pair's_order": {"agree": 3, "disagree": 0}, "mean_difference": 1.23, "mean_absolute_difference_as_percent_of_the_mean_size": 27.2, "mean_absolute_difference_in_changes_between_members_as_percent_of_their_mean_size": 7.7}}}, {"quantity": "the crystal's ionisation energy through the film's faces, as their mean, in eV", "methods_and_checks": ["Single points, in VASP unless another code is named, on r²SCAN+rVV10 structures that the learned potential PET-MAD searched, at 0 K with static nuclei. One-shot HSE06 is HSE06's energy and levels on r²SCAN+rVV10's orbitals, without self-consistency. The crystals' ionisation energies in HSE06, one-shot or self-consistent, against 9 from photoemission on oxides and GaN: 7% off on average (our mark is 10%), and 3 are too large in size; the changes between them are 71% off (mark 50%), and 24 of 27 go the right way. This missed our marks. A search with twice the effort, from another seed, found a lower form, by over 0.02 J/m², in 0 of 40 bare films that keep their phase. The largest gain was 0.00 J/m², or 0% of their mean surface energy. The records give the forms so found, but a film with no such start may have missed as much. One-shot gaps are wider than self-consistent ones by 10% in TiO2, 32% in CeO2, and within 5% of them in our other compounds that had both."], "members": [{"member": "HfO2", "r²SCAN+rVV10": 7.76, "one-shot HSE06": 8.46}, {"member": "ZrO2", "r²SCAN+rVV10": 7.68, "one-shot HSE06": 8.38}, {"member": "Hf0.5Zr0.5O2", "r²SCAN+rVV10": 7.72, "one-shot HSE06": 8.42}], "agreement": {"margin": 0.05, "one-shot HSE06 against r²SCAN+rVV10": {"on_each_member's_sign": {"agree": 3, "disagree": 0}, "on_each_pair's_order": {"agree": 1, "disagree": 0, "too_close_to_tell": 2}, "mean_difference": 0.7, "mean_absolute_difference_as_percent_of_the_mean_size": 9.1, "mean_absolute_difference_in_changes_between_members_as_percent_of_their_mean_size": 0.0}}}, {"quantity": "the mean surface stress, in N/m", "methods_and_checks": ["Single points, in VASP unless another code is named, on r²SCAN+rVV10 structures that the learned potential PET-MAD searched, at 0 K with static nuclei. One-shot HSE06 is HSE06's energy and levels on r²SCAN+rVV10's orbitals, without self-consistency. It hasn't been checked against measurements. A search with twice the effort, from another seed, found a lower form, by over 0.02 J/m², in 0 of 40 bare films that keep their phase. The largest gain was 0.00 J/m², or 0% of their mean surface energy. The records give the forms so found, but a film with no such start may have missed as much."], "members": [{"member": "HfO2", "r²SCAN+rVV10": 4.84}, {"member": "ZrO2", "r²SCAN+rVV10": 4.52}, {"member": "Hf0.5Zr0.5O2", "r²SCAN+rVV10": 4.5}]}]}